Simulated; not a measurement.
{"formula": "Cd(BF4)F", "space_group": "C2/c", "property": "spin–orbit splittings at the band edges", "method": {"name": "r²SCAN with spin–orbit coupling", "program": "dft", "known_error": "In our tests on 11 semiconductors with no atom heavier than tellurium, r²SCAN's split-off energies were typically 5% under the measured ones (in Carrier and Wei, arXiv:cond-mat/0403409), while its gaps are usually too narrow, and its spin splittings have had only one test against measurement (Sakano et al., arXiv:1205.3005)."}, "notes": ["The bands, and so the gap, were made self-consistent with spin–orbit coupling, with no atom moved.", "The crystal has an inversion, which with time reversal keeps every level twofold, so no band's spins are split.", "The remaining notes are on the crystal's structure and ground state.", "The gap of a halide in r²SCAN is typically 25 to 35% too narrow, by our tests."], "structure": {"cell": {"a": 7.99, "b": 7.319, "c": 7.918, "beta": 120.42}, "sites": [["Cd", "4a", 0, 0, 0], ["B", "4e", 0, 0.4082, 0.25], ["F", "4e", 0, 0.9098, 0.25], ["F", "8f", 0.0219, 0.2977, 0.4053], ["F", "8f", 0.1642, 0.4815, 0.8158]], "relaxed_in": "r²SCAN", "starting_structure": "a calculated one from the Alexandria database"}, "values": {"r²SCAN_gap_without_the_coupling_eV": 5.27, "r²SCAN_gap_with_the_coupling_eV": 5.26, "valence_top_at": "Γ", "conduction_bottom_at": "Γ", "valence_spin_splitting_meV": 0, "valence_spin_splitting_coefficient_α_eV_Å": 0, "conduction_spin_splitting_meV": 0, "conduction_spin_splitting_coefficient_α_eV_Å": 0}, "ground_state": {"method": "r²SCAN", "program": "dft", "energy_above_hull_meV_per_atom": 47, "magnetic_order": "none"}, "notes_on_the_results": {"notes": ["Without the coupling, neither edge is a threefold level that lies clear of the other bands, so no split-off energy is given."]}, "run_times": {"this_property": ["r²SCAN+SOC single point with band energies (14 atoms, 63 k-points, with a search for the band edges over many further k-points): 13 s on 16 vCPUs (AMD EPYC)."]}}